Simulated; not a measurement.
{"formula": "VMoO2", "space_group": "Pc", "property": "Bader charges", "method": {"name": "r²SCAN+U (U = 1 eV on V and 2.7 eV on Mo), with Bader's analysis of the density", "program": "our DFT code", "known_error": "In our tests on over 100 crystals, our DFT code's and VASP's mean charges of an element differed by 0.01 e in the median, and by about 0.3 e at most, in perchlorates, where our DFT code's match a calculation with all the electrons."}, "notes": ["A Bader charge is not an oxidation state: in a salt it's usually smaller, and in an alloy it also counts how the atoms share the space.", "Our own script averages the atoms' charges, and gives any maximum of the density on a bond between two like atoms of a non-metal or metalloid to those atoms.", "The remaining notes are on the crystal's structure and ground state.", "The gap in r²SCAN+U may be too narrow, but a U on Mo or W can also open a gap in a crystal that is really a metal.", "r²SCAN+U can choose the wrong magnetic order, or give one to a crystal that really has none.", "In r²SCAN+U, our DFT code puts Mo₂O₃, of which our lists have no measured sample, 0.2 eV per Mo below a mixture of Mo and MoO₂, while VASP, whose U acts on differently defined d orbitals, puts it 0.1 above. So the energy of a reaction in which trivalent Mo changes its valence is unsure by a few tenths of an eV per Mo, which can bear on the energy above the hull.", "With a U, an order of the d orbitals can distort a crystal far more than it really does."], "caution": "The crystal's structure or ground state is in some doubt; see the notes after the results.", "structure": {"cell": {"a": 6.547, "b": 3.053, "c": 5.258, "beta": 106.36}, "sites": [["V", "2a", 0, 0.2474, 0], ["Mo", "2a", 0.4992, 0.2992, 0.5022], ["O", "2a", 0.162, 0.2367, 0.3845], ["O", "2a", 0.837, 0.2738, 0.6134]], "relaxed_in": "r²SCAN+U (U = 1 eV on V and 2.7 eV on Mo)", "starting_structure": "a calculated one from the Alexandria database"}, "values": {"mean_charges_e": {"V": 1.94, "Mo": 0.69, "O": -1.31}, "mean_basin_volumes_Å3": {"V": 8.0, "Mo": 19.3, "O": 11.5}}, "ground_state": {"method": "r²SCAN+U", "program": "our DFT code", "energy_above_hull_meV_per_atom": 243, "magnetic_order": "antiferromagnetic"}, "notes_on_the_results": {"notes": ["The remaining notes are on the crystal's structure and ground state.", "The crystal's relaxation began in space group R-3m with 4 atoms in the primitive cell, and didn't keep that symmetry.", "The lowest calculated mixture of competing phases rests on the fitted energy of Mo, with which that metal's compounds are usually off by 0.1 eV for each of its atoms, and seldom by over 0.3. Alloys and other metal-rich compounds of Mo are left out in r²SCAN+U, and one of them might lower the mixture.", "A U works against bonds between atoms of Mo or W, and favours moments in their place: in our tests with r²SCAN, it removed the pairs of MoO₂'s measured structure, and took the real La₂Mo₂O₇ from 9 to 67 meV per atom above the hull. Here such atoms have moments and lie near enough to bond, so those moments, the structure and any gap may be false, and the crystal may seem more stable than it is."]}, "run_times": {"this_property": ["Our DFT code, r²SCAN+U single point with Bader charges (16 atoms, 1,568 k-points, spin-polarised): 5.6 min on 16 vCPUs (AMD EPYC)."]}}